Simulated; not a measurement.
{"formula": "ErNbO4", "space_group": "C2/c", "property": "band gap under pressure", "method": {"name": "r²SCAN, from cells of slightly less and more volume with the shape and atoms relaxed, at 0 K", "program": "our DFT code", "known_error": "In our tests of r²SCAN on nine mostly stiff crystals without moments, the gap's dE/d ln V was on average 1.0 eV from the measured one and its dE/dP 7 meV per GPa, though a soft crystal's error per GPa can be many times that; none of those tests used our PAW files with 4f in the core."}, "notes": ["With 4f held in the core, the band edges are those of the other electrons, and the real crystal may have a 4f level between them.", "The remaining notes are on the crystal's structure and ground state.", "Er is calculated as trivalent, with its 4f electrons held in the core, so their moment and levels are left out. Its PAW file is pslibrary's, regenerated with an added f projector that was set by agreement with VASP.", "The gap in r²SCAN is usually too narrow, but the 4f levels that are left out, above all Pr's and Tb's, can really lie inside a wide gap, and make the real one narrower still."], "caution": "Some of these results are doubtful; see the notes after them.", "structure": {"cell": {"a": 7.037, "b": 10.872, "c": 5.067, "beta": 132.05}, "sites": [["Er", "4e", 0, 0.1282, 0.25], ["Nb", "4e", 0, 0.6092, 0.25], ["O", "8f", 0.1633, 0.2884, 0.6624], ["O", "8f", 0.2508, 0.0322, 0.7951]], "relaxed_in": "r²SCAN", "starting_structure": "a calculated one from the Materials Project"}, "values": {"gap_slope_with_pressure_meV_per_GPa": -3.1, "gap_slope_with_log_volume_eV": 0.5, "least_direct_gap_slope_with_log_volume_eV": null, "hydrostatic_bulk_modulus_GPa": 159}, "ground_state": {"method": "r²SCAN", "program": "our DFT code", "energy_above_hull_meV_per_atom": 0, "band_gap_eV": 4.13, "magnetic_order_without_4f_moments": "none"}, "notes_on_the_results": {"notes": ["With 2% less and more volume (steps of 0.02 in ln V), and the shape and atoms relaxed, the pressure changes by +3.35 and −3.02 GPa, which is a bulk modulus of 159 GPa. Each 1% of volume changes a by 0.35%, b by 0.44% and c by 0.28%, and the angles too.", "The r²SCAN gap changes by −7 meV when squeezed and by +13 meV when stretched, so dE/d ln V is 0.50 eV and dE/dP is −3.1 meV per GPa. The two sides differ, so that slope is rough.", "The least direct gap changes by −5 meV when squeezed and by −17 meV when stretched. Those make no single slope. The squeezed side alone gives a dE/d ln V of 0.23 eV and the stretched side −0.86, and neither counts as a result.", "A slope of under 1 eV in the volume is within the method's error, so even its sign is unsure."]}, "run_times": {"this_property": ["Our DFT code, r²SCAN relaxation in a fixed cell, 9 runs (12 atoms, 288 k-points): from 9 s (1 step) to 22 s (6 steps) on 16 vCPUs (AMD EPYC), summing to 2.5 min.", "Our DFT code, r²SCAN single point with band energies, 3 runs (12 atoms, 75 k-points): from 18 s to 31 s (both of those: bands at 47 k-points) on 4 vCPUs (AMD EPYC), summing to 69 s.", "Together these used 45 vCPU-minutes."]}}